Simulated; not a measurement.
{"subject": "A step of wet etching: the Si–O bond of Si(CH₃)(OH)₂–OSiH₃, attacked in water by HF with H₃PO₄, with 3 further water molecules", "context": "The cluster is a free molecule that stands for one site of a low-k organosilicate, with no lattice to hold it. The etchant is met in hot phosphoric acid with a fluoride. Clusters and etchants are crossed systematically, so this needn't be a workable etch, and one step's rate isn't a film's etch rate.", "cluster_smiles": "C[Si:1](O)(O)[O:2][SiH3]", "etchant_smiles": "[FH:3].OP(O)(O)=O", "numbered_atoms": "1 is the centre, 2 leaves it, and 3 or an atom like it attacks. Protons on N, O, S and halogens are free to move, so the names are of the starting forms.", "total_charge": 0, "method": {"search": "A learned potential (OrbMol-v2), with a correction for the solvent that we fitted to DFT, searched at random for the complexes, intermediates and saddles, with protons passing directly or by way of the other molecules. It kept only paths on which the named etchant breaks the named bond, though a water may bind the centre too, and which leave the cluster's other bonds whole. So an attack by another of the molecules, on another bond or on a capping group may be faster. Most of that search ran on a quicker network that we taught to copy the potential, which then refined the lowest. All structures are closed shells, so no path by way of radicals, or of the solid's own electrons and holes, was searched.", "structures_and_vibrations": "B3LYP-D4 in PySCF, in a C-PCM continuum of water with SMD's radii (but at least 2 Å for metals), then converged the lowest candidates, followed each saddle downhill to both its ends by relaxations in short steps, and gave the vibrations, by differences of its forces. Its basis is def2-SVP on H to F, and def2-TZVP on heavier atoms without the main groups' f functions, with diffuse functions on N, chalcogens and halogens. Every structure, vibration and energy here is from DFT or beyond. ", "energies": "Final energies are single points by PySCF, in the def2-TZVPD basis with density fitting, in SMD's continuum of water at 25 °C, with SMD18's radii for Br and I and at least 2 Å for each metal. Elements past Kr have def2's scalar-relativistic core potentials, and there is no other relativity, no spin–orbit coupling and no counterpoise correction. The second continuum is C-PCM, with 1.2 times the van der Waals radii (1.32 Å for H, and at least 2.4 Å for metals) and no surface tensions. The values in a vacuum are on the same structures. There most ions with two or more negative charges don't bind their last electrons, which only the basis holds in. CCSD(T) is a composite estimate of its basis limit in a vacuum, with ωB97M-V's solvation energy added: Hartree–Fock in quadruple zeta, MP2's correlation extrapolated from triple and quadruple zeta (both by PySCF), and Psi4's DLPNO-CCSD(T) less its local MP2 in triple zeta, with its normal cut-offs, but for a tight one on pairs and looser ones on triples. The bases are jun-cc-pV(n+d)Z for H, B to F and Al to Cl, cc-pwCVnZ for the d block, and aug-cc-pwCVnZ less its highest diffuse shell for the heavier p block, with core potentials from Cu on. The d block's outer cores and the heavier p block's d shells are correlated, and other cores are frozen. On 14 small reactions of ours, the local approximation was 0.014 eV (0.6% of their mean size) from canonical CCSD(T) on average, and at most 0.04 eV (3%), and bound every complex a little too weakly.", "charges_and_bond_orders": "Charges, Wiberg's bond orders (both in intrinsic atomic orbitals) and frontier levels are ωB97M-V's in SMD. Atoms are numbered by their lines in that point's own structure, and angles are in degrees.", "free_energies": "A free energy adds to each method's energy the zero-point and thermal terms of a rigid rotor and harmonic oscillator, with Grimme's free-rotor entropy for soft modes, at 1 mol/L. Each state is the lowest arrangement that was found for it, with no symmetry number or entropy of conformers, so values are for one bond. Changes of conformer and of hydrogen bonds, the moves of protons away from an intermediate's centre or within the reactants' and products' complexes, and a metal's uptake of water are all taken to be fast.", "barriers_and_rates": "The barrier is the largest rise in free energy along the path, from the separate reactants, their complex, or any intermediate that is reached before that rise's top. B3LYP-D4, with estimated thermal terms, judges which minima off the path are so reached. But where such a minimum seemed deep enough to raise the barrier, and its way in lay within about 30 kJ/mol of that top, ωB97M-V at 25 °C settles it for all methods. Every method's barrier is along the path that is lowest by ωB97M-V, which needn't be its own lowest. Rates are Eyring's, with no tunnelling or recrossing. The continuum is that of pure water at 25 °C at every temperature, which is a rough stand-in for a hot or concentrated bath, and its own entropy is counted in the energy. Bringing molecules together costs a gas's entropy here, so a barrier from the separate reactants probably grows too fast with temperature, by roughly 15 kJ/mol in 100 K, and these rates give no reliable activation energy."}, "known_errors": "These calculations missed their check against measurements, in every method. On 31 measured rates of molecules in water, ωB97M-V's barriers are 13 kJ/mol (17%) off on average, which is over a hundredfold in rate. It orders 49 of 53 clearly different pairs of molecules' rates rightly, but its differences are about as far off as the measured ones are large. Against 19 etch rates of Si, Ge and their compounds, each taken as one site's barrier, it's 27 kJ/mol (30%) off, and orders only 16 of 21 clear pairs rightly, so it doesn't predict selectivities. Its 22 activation energies are 30 kJ/mol (51%) too low on average. No molecule tested an oxidation, fluoride's attack on Si, or any bond of Si or Ge but Si–O, and nothing tested HfO₂, ZrO₂, a low-k film or any III–V compound but AlN. For Si–O bonds, ωB97M-V's barriers are 13 kJ/mol (19%) too high on average for four methylsiloxanes with H₃O⁺ and OH⁻, but 30 (30%) too low against six etch rates of silica. In our own tests, three new searches in place of the one, with an earlier and less thorough way of following them up, moved 102 barriers by 4 kJ/mol (6%) on average, 13 of them by over 10, and by at most 26. Converging and vibrating the structures again in a triple-zeta basis on every atom moved 21 smaller cases' barriers by 1.2 kJ/mol (1.4%) on average, and by at most 4. The forces leave out the grid's response. Adding it, on a finer grid, moved 34 structures' free energies by 0.3 kJ/mol on average (0.4% of a typical barrier), and by at most 3.", "separate_reactants": {"about": "The zero of every level is the cluster alone at 1 mol/L, and the etchant together with its waters at 1 mol/L, each in the continuum. That leaves out the coming together of HF and H₃PO₄ from a dilute bath, whose free energy is +3 kJ/mol by ωB97M-V at 1 mol/L, from three waters round each.", "cluster": {"centre": "Si2", "centre's_charge": 1.86, "centre's_neighbours": [{"atoms": "Si2–O5", "group": "O(Si), which leaves", "length_ang": 1.635, "bond_order": 0.72, "charge": -1.02, "hydrogen_bonds_accepted": 0}, {"atoms": "Si2–C1", "group": "CH₃", "length_ang": 1.839, "bond_order": 0.8, "charge": -0.94, "angle_from_the_leaving_atom": 112}, {"atoms": "Si2–O3", "group": "OH", "length_ang": 1.648, "bond_order": 0.75, "charge": -0.91, "hydrogen_bonds_accepted": 0, "angle_from_the_leaving_atom": 110}, {"atoms": "Si2–O4", "group": "OH", "length_ang": 1.653, "bond_order": 0.74, "charge": -0.92, "hydrogen_bonds_accepted": 0, "angle_from_the_leaving_atom": 104}], "highest_filled_eV": -10.98, "lowest_empty_eV": 0.73}, "etchant_with_its_waters": {"molecules": "H₃PO₄ + HF + 3 H₂O", "highest_filled_eV": -11.449}}, "mechanism": "associative: the centre takes a new group, and the bond breaks afterwards", "lowest_path_found": [{"point": "the reactants' complex", "molecules": "Si₂CH₈O₃ + H₃PO₄ + HF + 3 H₂O", "free_energy_at_25_C_kJ_per_mol": {"ωB97M-V": 23.5, "PBE0-D3(BJ)": 12.8, "r²SCAN-D4": 11.2, "LC-ωPBE-D3(BJ)": 20.7, "ωB97M-V in C-PCM": 25.7}, "energy_without_thermal_terms_by_ωB97M-V_kJ_per_mol": -39.2, "centre": "Si2", "centre's_charge": 1.84, "centre's_neighbours": [{"atoms": "Si2–O5", "group": "O(Si), which leaves", "length_ang": 1.63, "bond_order": 0.74, "charge": -1.01, "hydrogen_bonds_accepted": 0}, {"atoms": "Si2–C1", "group": "CH₃", "length_ang": 1.839, "bond_order": 0.81, "charge": -0.94, "angle_from_the_leaving_atom": 112}, {"atoms": "Si2–O3", "group": "OH", "length_ang": 1.65, "bond_order": 0.73, "charge": -0.9, "hydrogen_bonds_accepted": 1, "angle_from_the_leaving_atom": 105}, {"atoms": "Si2–O4", "group": "OH", "length_ang": 1.657, "bond_order": 0.71, "charge": -0.88, "hydrogen_bonds_accepted": 1, "angle_from_the_leaving_atom": 106}]}, {"point": "saddle 1", "what": "Between the two ends of its descents, Si2–F7 forms and H27 moves from O11 to O14.", "unstable_mode_per_cm": "142i", "that_mode_mostly_changes": ["Si2–F7"], "free_energy_at_25_C_kJ_per_mol": {"ωB97M-V": 70.8, "PBE0-D3(BJ)": 65.6, "r²SCAN-D4": 56.2, "LC-ωPBE-D3(BJ)": 69.1, "ωB97M-V in C-PCM": 84.3}, "energy_without_thermal_terms_by_ωB97M-V_kJ_per_mol": -0.9, "centre": "Si2", "centre's_charge": 1.81, "centre's_neighbours": [{"atoms": "Si2–O5", "group": "O(Si), which leaves", "length_ang": 1.679, "bond_order": 0.64, "charge": -1.03, "hydrogen_bonds_accepted": 0}, {"atoms": "Si2–C1", "group": "CH₃", "length_ang": 1.853, "bond_order": 0.81, "charge": -0.92, "angle_from_the_leaving_atom": 105}, {"atoms": "Si2–O3", "group": "OH", "length_ang": 1.683, "bond_order": 0.68, "charge": -0.83, "hydrogen_bonds_accepted": 1, "angle_from_the_leaving_atom": 94}, {"atoms": "Si2–O4", "group": "OH", "length_ang": 1.68, "bond_order": 0.69, "charge": -0.85, "hydrogen_bonds_accepted": 1, "angle_from_the_leaving_atom": 96}, {"atoms": "Si2–F7", "group": "F", "length_ang": 2.173, "bond_order": 0.22, "charge": -0.66, "hydrogen_bonds_accepted": 1, "angle_from_the_leaving_atom": 171}], "other_changing_bonds": [{"atoms": "O11–H27", "length_ang": 1.377, "bond_order": 0.27}, {"atoms": "O14–H27", "length_ang": 1.081, "bond_order": 0.56}]}, {"point": "intermediate 1", "what": "an adduct", "molecules": "Si₂CH₈O₃F⁻ + H₃PO₄ + H₃O⁺ + 2 H₂O", "free_energy_at_25_C_kJ_per_mol": {"ωB97M-V": 52.6, "PBE0-D3(BJ)": 52.1, "r²SCAN-D4": 44.0, "LC-ωPBE-D3(BJ)": 51.8, "ωB97M-V in C-PCM": 60.1}, "energy_without_thermal_terms_by_ωB97M-V_kJ_per_mol": -18.4, "centre": "Si2", "centre's_charge": 1.81, "centre's_neighbours": [{"atoms": "Si2–O5", "group": "O(Si), which leaves", "length_ang": 1.792, "bond_order": 0.49, "charge": -0.99, "hydrogen_bonds_accepted": 1}, {"atoms": "Si2–C1", "group": "CH₃", "length_ang": 1.869, "bond_order": 0.78, "charge": -0.93, "angle_from_the_leaving_atom": 95}, {"atoms": "Si2–O3", "group": "OH", "length_ang": 1.714, "bond_order": 0.63, "charge": -0.83, "hydrogen_bonds_accepted": 1, "angle_from_the_leaving_atom": 88}, {"atoms": "Si2–O4", "group": "OH", "length_ang": 1.674, "bond_order": 0.72, "charge": -0.9, "hydrogen_bonds_accepted": 0, "angle_from_the_leaving_atom": 90}, {"atoms": "Si2–F7", "group": "F", "length_ang": 1.803, "bond_order": 0.42, "charge": -0.63, "hydrogen_bonds_accepted": 1, "angle_from_the_leaving_atom": 173}]}, {"point": "saddle 2", "what": "Between the two ends of its descents, H32 moves from O15 to O5.", "unstable_mode_per_cm": "576i", "that_mode_mostly_changes": ["O5–H32", "O15–H32"], "free_energy_at_25_C_kJ_per_mol": {"ωB97M-V": 55.6, "PBE0-D3(BJ)": 53.1, "r²SCAN-D4": 46.3, "LC-ωPBE-D3(BJ)": 54.5, "ωB97M-V in C-PCM": 56.2}, "energy_without_thermal_terms_by_ωB97M-V_kJ_per_mol": -12.1, "note": "By ωB97M-V, with the thermal terms, it lies under a neighbouring minimum, and so is no barrier from that side.", "centre": "Si2", "centre's_charge": 1.83, "centre's_neighbours": [{"atoms": "Si2–O5", "group": "O(Si), which leaves", "length_ang": 1.872, "bond_order": 0.41, "charge": -0.92, "hydrogen_bonds_accepted": 1}, {"atoms": "Si2–C1", "group": "CH₃", "length_ang": 1.864, "bond_order": 0.78, "charge": -0.93, "angle_from_the_leaving_atom": 91}, {"atoms": "Si2–O3", "group": "OH", "length_ang": 1.675, "bond_order": 0.72, "charge": -0.89, "hydrogen_bonds_accepted": 0, "angle_from_the_leaving_atom": 85}, {"atoms": "Si2–O4", "group": "OH", "length_ang": 1.716, "bond_order": 0.63, "charge": -0.83, "hydrogen_bonds_accepted": 2, "angle_from_the_leaving_atom": 86}, {"atoms": "Si2–F7", "group": "F", "length_ang": 1.729, "bond_order": 0.49, "charge": -0.66, "hydrogen_bonds_accepted": 0, "angle_from_the_leaving_atom": 173}], "other_changing_bonds": [{"atoms": "O5–H32", "length_ang": 1.215, "bond_order": 0.41}, {"atoms": "O15–H32", "length_ang": 1.203, "bond_order": 0.43}]}, {"point": "intermediate 2", "what": "an adduct", "molecules": "Si₂CH₉O₃F + H₃PO₄ + 3 H₂O", "free_energy_at_25_C_kJ_per_mol": {"ωB97M-V": 55.9, "PBE0-D3(BJ)": 58.6, "r²SCAN-D4": 56.9, "LC-ωPBE-D3(BJ)": 58.4, "ωB97M-V in C-PCM": 62.1}, "energy_without_thermal_terms_by_ωB97M-V_kJ_per_mol": -22.8, "centre": "Si2", "centre's_charge": 1.84, "centre's_neighbours": [{"atoms": "Si2–O5", "group": "OH(Si), which leaves", "length_ang": 2.005, "bond_order": 0.31, "charge": -0.84, "hydrogen_bonds_accepted": 0}, {"atoms": "Si2–C1", "group": "CH₃", "length_ang": 1.855, "bond_order": 0.8, "charge": -0.93, "angle_from_the_leaving_atom": 88}, {"atoms": "Si2–O3", "group": "OH", "length_ang": 1.663, "bond_order": 0.73, "charge": -0.89, "hydrogen_bonds_accepted": 0, "angle_from_the_leaving_atom": 81}, {"atoms": "Si2–O4", "group": "OH", "length_ang": 1.698, "bond_order": 0.65, "charge": -0.84, "hydrogen_bonds_accepted": 2, "angle_from_the_leaving_atom": 84}, {"atoms": "Si2–F7", "group": "F", "length_ang": 1.695, "bond_order": 0.53, "charge": -0.64, "hydrogen_bonds_accepted": 0, "angle_from_the_leaving_atom": 173}]}, {"point": "saddle 3", "what": "Between the two ends of its descents, Si2–O5 breaks.", "unstable_mode_per_cm": "118i", "that_mode_mostly_changes": ["Si2–O5"], "free_energy_at_25_C_kJ_per_mol": {"ωB97M-V": 54.0, "PBE0-D3(BJ)": 58.6, "r²SCAN-D4": 56.3, "LC-ωPBE-D3(BJ)": 59.5, "ωB97M-V in C-PCM": 59.3}, "energy_without_thermal_terms_by_ωB97M-V_kJ_per_mol": -20.3, "note": "By ωB97M-V, with the thermal terms, it lies under a neighbouring minimum, and so is no barrier from that side.", "centre": "Si2", "centre's_charge": 1.86, "centre's_neighbours": [{"atoms": "Si2–O5", "group": "OH(Si), which leaves", "length_ang": 2.321, "bond_order": 0.17, "charge": -0.87, "hydrogen_bonds_accepted": 0}, {"atoms": "Si2–C1", "group": "CH₃", "length_ang": 1.844, "bond_order": 0.82, "charge": -0.93, "angle_from_the_leaving_atom": 83}, {"atoms": "Si2–O3", "group": "OH", "length_ang": 1.649, "bond_order": 0.75, "charge": -0.89, "hydrogen_bonds_accepted": 0, "angle_from_the_leaving_atom": 77}, {"atoms": "Si2–O4", "group": "OH", "length_ang": 1.681, "bond_order": 0.67, "charge": -0.84, "hydrogen_bonds_accepted": 2, "angle_from_the_leaving_atom": 80}, {"atoms": "Si2–F7", "group": "F", "length_ang": 1.66, "bond_order": 0.57, "charge": -0.62, "hydrogen_bonds_accepted": 0, "angle_from_the_leaving_atom": 174}]}, {"point": "the products' complex", "molecules": "SiCH₅O₂F + H₃PO₄ + SiH₄O + 3 H₂O", "free_energy_at_25_C_kJ_per_mol": {"ωB97M-V": 16.6, "PBE0-D3(BJ)": 12.9, "r²SCAN-D4": 9.4, "LC-ωPBE-D3(BJ)": 20.9, "ωB97M-V in C-PCM": 24.8}, "energy_without_thermal_terms_by_ωB97M-V_kJ_per_mol": -53.9, "centre": "Si2", "centre's_charge": 1.9, "centre's_neighbours": [{"atoms": "Si2–O5", "group": "OH(Si), which leaves", "length_ang": 3.918, "bond_order": 0, "charge": -0.87, "hydrogen_bonds_accepted": 2}, {"atoms": "Si2–C1", "group": "CH₃", "length_ang": 1.832, "bond_order": 0.82, "charge": -0.95}, {"atoms": "Si2–O3", "group": "OH", "length_ang": 1.637, "bond_order": 0.77, "charge": -0.89, "hydrogen_bonds_accepted": 1}, {"atoms": "Si2–O4", "group": "OH", "length_ang": 1.64, "bond_order": 0.76, "charge": -0.9, "hydrogen_bonds_accepted": 1}, {"atoms": "Si2–F7", "group": "F", "length_ang": 1.625, "bond_order": 0.61, "charge": -0.59, "hydrogen_bonds_accepted": 0}]}], "barrier": {"at_25_C_kJ_per_mol": {"ωB97M-V": 70.8, "PBE0-D3(BJ)": 65.6, "r²SCAN-D4": 56.9, "LC-ωPBE-D3(BJ)": 69.1, "ωB97M-V in C-PCM": 84.3}, "range_over_the_methods_kJ_per_mol": 27.4, "that_range_as_percent_of_ωB97M-V's_barrier": 39, "by_ωB97M-V_it_runs": "from the separate reactants to saddle 1", "its_parts_by_ωB97M-V_kJ_per_mol": {"energy_in_a_vacuum": -52.5, "the_continuum": 51.5, "zero_point_energy": 11.7, "thermal_enthalpy": -4.8, "minus_T_times_entropy": 64.8}, "the_same_rise_by_the_structures'_B3LYP-D4_kJ_per_mol": 65.1}, "rates": [{"celsius": 25, "barrier_by_ωB97M-V_kJ_per_mol": 70.8, "log10_of_the_rate_per_second_with_1_mol_per_L_of_etchant_with_its_parts_together": {"ωB97M-V": 0.4, "PBE0-D3(BJ)": 1.3, "r²SCAN-D4": 2.8, "LC-ωPBE-D3(BJ)": 0.7, "ωB97M-V in C-PCM": -2.0}}, {"celsius": 80, "barrier_by_ωB97M-V_kJ_per_mol": 83.2, "log10_of_the_rate_per_second_with_1_mol_per_L_of_etchant_with_its_parts_together": {"ωB97M-V": 0.6, "PBE0-D3(BJ)": 1.3, "r²SCAN-D4": 2.7, "LC-ωPBE-D3(BJ)": 0.8, "ωB97M-V in C-PCM": -1.4}}, {"celsius": 160, "barrier_by_ωB97M-V_kJ_per_mol": 101.4, "log10_of_the_rate_per_second_with_1_mol_per_L_of_etchant_with_its_parts_together": {"ωB97M-V": 0.7, "PBE0-D3(BJ)": 1.4, "r²SCAN-D4": 2.5, "LC-ωPBE-D3(BJ)": 0.9, "ωB97M-V in C-PCM": -0.9}}], "net_reaction": {"about": "That bond's reaction with the neutral reagent, between separate molecules in the continuum with no explicit water, each at 1 mol/L but for water, which is pure. Against eight measured equilibria, ωB97M-V's net reactions are 28 kJ/mol (109%) too favourable for the four in which HF replaces a borate's OH, and 6 (47%) off on average for the rest. Against the NBS tables (Wagman et al., J. Phys. Chem. Ref. Data 11, Suppl. 2, 1982), ωB97M-V in SMD hydrates a lone HF 14 kJ/mol (43%) too weakly, and a water 4 kJ/mol (16%) too strongly, which by itself makes the side with HF too high.", "smiles": "C[Si](O)(O)O[SiH3] + F >> C[Si](O)(O)F + O[SiH3]", "free_energy_at_25_C_kJ_per_mol": {"ωB97M-V": -34.7, "PBE0-D3(BJ)": -32.7, "r²SCAN-D4": -36.9, "LC-ωPBE-D3(BJ)": -32.0, "CCSD(T)": -32.4, "ωB97M-V in C-PCM": -31.3}, "energy_without_thermal_terms_by_ωB97M-V_kJ_per_mol": -27.6}, "other_saddles_or_held_points": {"about": "These are the structures' own B3LYP-D4 energies, with no thermal terms, above the reactants' complex. None is on the paths above.", "list": [{"between": ["intermediate 1", "an adduct"], "is_a_saddle": true, "energy_kJ_per_mol": 48.3, "changing_bonds_ang": ["O–H 1.18", "O–H 1.23"]}, {"between": ["the reactants' complex", "an adduct"], "is_a_saddle": true, "energy_kJ_per_mol": 57.3, "changing_bonds_ang": ["Si–F 2.20", "O–H 1.54", "O–H 1.03"]}]}, "starts_in_the_search": 10470, "series": ["Si–OSiH₃, with OH or CH₃ on the centre, in which what changes is the number of CH₃ groups on the centre", "Si(OH)₂R–OSiH₃, in which what changes is the group R on the centre", "Si(CH₃)(OH)₂–OSiH₃ with each etchant"], "structures_ang": {"the separate cluster": ["C -0.397 -0.706 -1.971", "Si 0.187 -0.639 -0.228", "O 1.637 -1.423 -0.179", "O -0.876 -1.294 0.856", "O 0.368 0.902 0.288", "Si 0.000 2.008 1.450", "H -0.552 -1.749 -2.290", "H -1.351 -0.166 -2.078", "H 0.341 -0.245 -2.646", "H 2.095 -1.509 0.671", "H -1.137 -2.221 0.750", "H 0.542 1.575 2.761", "H 0.614 3.298 1.059", "H -1.471 2.168 1.558"], "the reactants' complex": ["C -3.111 -1.521 0.637", "Si -1.839 -0.449 -0.147", "O -1.477 0.874 0.771", "O -0.449 -1.292 -0.467", "O -2.344 0.157 -1.574", "Si -1.977 0.566 -3.126", "F 0.351 -3.161 1.153", "O 1.656 -0.142 -1.418", "P 2.735 0.380 -0.413", "O 3.842 1.021 -1.347", "O 2.090 1.520 0.449", "O 3.377 -0.644 0.448", "O 1.832 -1.761 2.333", "O 0.081 2.820 -0.377", "O 0.506 0.591 2.611", "H -2.745 -1.904 1.603", "H -4.034 -0.949 0.823", "H -3.356 -2.380 -0.008", "H -0.857 0.753 1.536", "H -0.183 -2.048 0.123", "H -1.151 1.799 -3.137", "H -3.245 0.810 -3.848", "H -1.225 -0.533 -3.777", "H 2.473 -1.403 1.656", "H 0.837 -0.601 -1.023", "H 3.537 1.735 -1.936", "H 1.318 2.074 0.031", "H 1.302 -0.964 2.593", "H 1.056 -2.522 1.725", "H -0.025 2.841 -1.342", "H -0.614 2.200 -0.046", "H 1.160 1.056 2.047", "H 0.480 1.078 3.449"], "saddle 1": ["C -3.230 -1.601 0.166", "Si -1.682 -0.628 -0.133", "O -1.323 0.656 0.894", "O -0.382 -1.405 -0.860", "O -2.047 0.368 -1.434", "Si -2.114 0.347 -3.065", "F -0.939 -1.736 1.583", "O 1.667 0.061 -1.628", "P 2.687 0.299 -0.439", "O 4.032 0.706 -1.196", "O 2.295 1.543 0.342", "O 2.868 -0.954 0.370", "O 1.323 -1.325 2.373", "O 0.096 2.596 0.059", "O 1.477 1.192 2.965", "H -3.975 -1.401 -0.619", "H -3.018 -2.680 0.184", "H -3.670 -1.333 1.139", "H -1.034 0.393 1.782", "H 0.001 -2.113 -0.319", "H -2.827 -0.862 -3.556", "H -0.753 0.360 -3.659", "H -2.846 1.554 -3.521", "H 1.934 -1.258 1.550", "H 0.876 -0.506 -1.375", "H 4.442 -0.014 -1.705", "H 1.085 2.164 0.121", "H 1.336 -0.376 2.739", "H 0.344 -1.519 2.036", "H -0.104 2.775 -0.877", "H -0.541 1.851 0.378", "H 2.153 1.426 3.619", "H 1.866 1.418 2.086"], "intermediate 1": ["C 1.033 -2.128 0.211", "Si -0.654 -1.539 0.758", "O -0.980 0.142 0.827", "O -1.845 -2.602 1.262", "O -1.347 -1.531 -0.894", "Si -2.897 -1.815 -1.384", "F -0.085 -1.388 2.462", "O 1.892 1.164 -1.456", "P 0.536 1.113 -2.072", "O 0.542 2.041 -3.348", "O 0.115 -0.308 -2.562", "O -0.607 1.657 -1.148", "O 2.215 1.941 0.964", "O 0.133 3.460 0.995", "O 2.070 0.161 2.790", "H 0.991 -2.693 -0.731", "H 1.690 -1.258 0.050", "H 1.506 -2.755 0.982", "H -0.708 0.575 1.650", "H -1.832 -2.795 2.210", "H -3.008 -1.303 -2.773", "H -3.216 -3.264 -1.391", "H -3.885 -1.106 -0.534", "H 2.856 -0.407 2.794", "H 2.124 1.564 0.018", "H -0.815 1.049 -0.328", "H -0.478 -0.854 -1.908", "H 2.136 1.187 1.663", "H 1.423 2.578 1.069", "H 0.318 4.402 0.853", "H -0.253 3.139 0.156", "H -0.270 2.028 -3.886", "H 1.301 -0.452 2.703"], "saddle 2": ["C 2.224 2.294 0.651", "Si 1.927 1.056 -0.710", "O 1.963 1.485 -2.329", "O 1.396 -0.509 -0.247", "O 0.112 1.506 -0.783", "Si -0.742 2.073 -2.098", "F 3.553 0.470 -0.783", "O -1.633 -3.291 0.247", "P -1.943 -2.046 -0.637", "O -2.835 -2.702 -1.769", "O -2.616 -0.933 0.092", "O -0.649 -1.611 -1.404", "O 0.494 -0.624 2.400", "O -1.027 -2.856 2.673", "O -1.242 1.012 1.157", "H 3.258 2.282 1.024", "H 1.994 3.308 0.287", "H 1.546 2.098 1.497", "H 2.815 1.349 -2.766", "H 2.119 -1.157 -0.244", "H -0.229 3.386 -2.549", "H -2.131 2.248 -1.603", "H -0.757 1.111 -3.220", "H 0.101 -1.157 -0.892", "H -1.411 -3.106 1.242", "H -3.108 -2.094 -2.478", "H 0.942 -0.663 1.524", "H 1.176 -0.376 3.043", "H -0.649 0.546 1.802", "H -0.459 -2.043 2.661", "H -1.808 -2.620 3.198", "H -0.547 1.282 0.213", "H -1.834 0.281 0.799"], "intermediate 2": ["C 1.990 1.755 0.883", "Si 1.751 1.118 -0.843", "O 1.509 2.138 -2.134", "O 1.307 -0.512 -1.014", "O -0.219 1.419 -0.621", "Si -1.262 2.121 -1.750", "F 3.371 0.797 -1.226", "O -2.780 -1.239 -0.006", "P -2.034 -2.244 -0.963", "O -1.189 -3.229 -0.071", "O -3.013 -2.975 -1.793", "O -1.031 -1.419 -1.854", "O 0.104 -0.672 3.267", "O 0.889 -2.204 1.143", "O -1.454 0.485 1.462", "H 3.040 1.685 1.201", "H 1.673 2.808 0.943", "H 1.370 1.187 1.594", "H 2.266 2.250 -2.727", "H 2.007 -1.057 -1.408", "H -1.003 3.572 -1.848", "H -2.617 1.894 -1.197", "H -1.132 1.461 -3.061", "H -0.174 -1.074 -1.462", "H -2.235 -0.620 0.572", "H -0.394 -2.849 0.427", "H 0.464 -1.317 2.612", "H -0.906 0.093 2.204", "H -0.381 -1.207 3.914", "H 1.143 -1.542 0.457", "H 1.637 -2.819 1.207", "H -0.647 1.062 0.223", "H -2.050 1.135 1.867"], "saddle 3": ["C 2.011 1.700 0.878", "Si 1.942 1.087 -0.859", "O 1.607 2.136 -2.087", "O 1.379 -0.485 -1.051", "O -0.334 1.461 -0.599", "Si -1.323 2.096 -1.779", "F 3.534 0.776 -1.213", "O -2.807 -1.175 -0.026", "P -2.039 -2.206 -0.933", "O -1.211 -3.161 0.005", "O -2.996 -2.960 -1.768", "O -1.017 -1.407 -1.831", "O 0.117 -0.690 3.271", "O 0.934 -2.169 1.113", "O -1.547 0.477 1.551", "H 3.042 1.656 1.260", "H 1.659 2.741 0.934", "H 1.369 1.092 1.532", "H 2.303 2.255 -2.751", "H 1.989 -1.069 -1.532", "H -1.080 3.549 -1.926", "H -2.726 1.882 -1.343", "H -1.100 1.417 -3.072", "H -0.187 -1.024 -1.432", "H -2.281 -0.582 0.602", "H -0.387 -2.786 0.459", "H 0.488 -1.304 2.593", "H -0.966 0.078 2.260", "H -0.326 -1.260 3.918", "H 1.198 -1.524 0.418", "H 1.663 -2.806 1.177", "H -0.756 1.115 0.235", "H -2.153 1.089 1.996"], "the products' complex": ["C 3.298 -0.584 0.978", "Si 2.311 0.020 -0.442", "O 1.346 1.263 0.010", "O 1.466 -1.167 -1.193", "O -1.133 1.785 -1.061", "Si -1.427 2.678 -2.441", "F 3.336 0.586 -1.569", "O -0.606 -1.242 1.536", "P -1.744 -1.449 0.474", "O -1.736 -2.987 0.217", "O -3.066 -0.908 0.870", "O -1.230 -0.844 -0.908", "O -0.069 1.171 2.359", "O 0.679 -3.776 -0.318", "O -2.484 1.907 1.158", "H 2.631 -0.975 1.761", "H 3.974 -1.393 0.660", "H 3.905 0.229 1.408", "H 0.512 1.487 -0.472", "H 0.486 -1.070 -1.242", "H -1.229 4.120 -2.164", "H -2.813 2.448 -2.914", "H -0.452 2.203 -3.446", "H -1.268 0.156 -1.000", "H -0.446 -0.310 1.897", "H -0.814 -3.366 -0.009", "H 0.603 1.356 1.663", "H 0.378 1.268 3.215", "H -1.718 1.791 1.761", "H 1.129 -2.958 -0.621", "H 0.748 -4.396 -1.062", "H -1.685 1.945 -0.222", "H -2.881 1.011 1.118"]}, "run_times": ["search by a learned potential (OrbMol-v2) plus a model of solvation (33 atoms): 1,166 s on 32 vCPUs (AMD EPYC).", "convergence of saddles, with the descents to their ends, by B3LYP-D4 in C-PCM water, in PySCF, 5 runs (33 atoms): 734 to 1,324 s each on 16 vCPUs (AMD EPYC, Intel Xeon).", "relaxation of the lowest candidates by B3LYP-D4 in C-PCM water, in PySCF, 5 runs (33 atoms): 195 to 766 s each on 16 vCPUs (AMD EPYC).", "vibrations by B3LYP-D4 in C-PCM water, in PySCF, 8 runs (33 atoms): 992 to 1,510 s each on 32 vCPUs (AMD EPYC, Intel Xeon).", "def2-TZVPD single points in PySCF, in four functionals in SMD water, and in ωB97M-V also in C-PCM and a vacuum, 10 runs (33 atoms): 997 to 1,617 s each on 8 vCPUs (AMD EPYC, Intel Xeon).", "search by a learned potential (OrbMol-v2) plus a model of solvation, 3 runs (14 to 19 atoms): 100 to 689 s each on 16 vCPUs (AMD EPYC, Intel Xeon).", "relaxation of the lowest candidates by B3LYP-D4 in C-PCM water, in PySCF, 4 runs (2 to 14 atoms): 12 to 193 s each on 4 vCPUs (AMD EPYC).", "vibrations by B3LYP-D4 in C-PCM water, in PySCF, 4 runs (2 to 14 atoms): 7 to 393 s each on 4 vCPUs (AMD EPYC, Intel Xeon).", "relaxation of the lowest candidates by B3LYP-D4 in C-PCM water, in PySCF, 2 runs (19 atoms): 194 to 320 s each on 8 vCPUs (AMD EPYC, Intel Xeon).", "vibrations by B3LYP-D4 in C-PCM water, in PySCF, 2 runs (19 atoms): 299 to 307 s each on 16 vCPUs (AMD EPYC, Intel Xeon).", "def2-TZVPD single points in PySCF, in four functionals in SMD water, and in ωB97M-V also in C-PCM and a vacuum, 6 runs (2 to 19 atoms): 11 to 429 s each on 4 vCPUs (AMD EPYC).", "search by a learned potential (OrbMol-v2) plus a model of solvation, 3 runs (2 to 10 atoms): 11 to 195 s each on 4 vCPUs (AMD EPYC)."]}